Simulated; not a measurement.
{"formula": "Y2O3", "space_group": "Ia-3", "property": "a dopant's or impurity's charge states, levels and formation energy", "of": {"defect": "Ga on Y's site", "site": ["Y", "8a", 0, 0, 0]}, "series": ["Guests on Y's site in Y2O3 (Ia-3)", "Ga on Y's site in different crystals"], "results": {"r²SCAN": {"method": {"name": "r²SCAN supercell at one k-point, searched from several starting structures in PBEsol, corrected for its size, and set against HSE06's band edges, with the energies of the states that are stable or nearly so from a larger supercell of 160 atoms", "program": "VASP 6.6.1 for the supercells and the alignment of the band edges, and our DFT code for the host's permittivities, gap in HSE06 and competing phases, with our own scripts for the search, the relaxations and the size correction", "known_error": "As it's run here, against 16 measured levels of s and p elements on a site (12 in Si or Ge), this method was 0.09 eV off on average, or 7% of the gap (34% at worst), where guessing mid-gap is 31% off. That passed our mark. It gave no value for 2 more. The tests of the method as it's run here weren't blind: the calculation, and our rules for which values count, were refined after results on those cases had been seen, though nothing was fitted to them. Localised holes have come out as much as 0.8 eV too deep, which for Zn in Ga₂O₃ was 108% of the measured depth. Formation energies were checked only for 8 interstitial 3d metals in Si, and were 0.43 eV (16%) from measured ones on average, and mostly too low.", "formation_energies": "They are VASP's, all lowered by 0.02 eV, which is our DFT code's difference from it on single points at a charge of 0, each with its own elements. That is because VASP's PAW files here are lighter."}, "values": {"host_band_gap_in_HSE06_eV": 5.65, "stable_charges": null, "transition_levels": [{"charges": "+2/+1", "above_valence_band_eV": null, "below_conduction_band_eV": null}, {"charges": "+1/0", "rests_on": "the carrier's orbital in the distorted cell without it, which avoids self-interaction", "above_valence_band_eV": 0.91, "below_conduction_band_eV": 4.75, "kind": "hole localised at the defect"}, {"charges": "0/-2", "above_valence_band_eV": 4.69, "below_conduction_band_eV": 0.97}], "formation_energy_with_fermi_level_at_valence_band_top_eV": {"+2": null, "+1": 0.59, "0": 1.5, "-1": 6.57, "-2": 10.87}, "formation_energy_with_fermi_level_in_mid_gap_eV": 1.5, "growth_for_these_energies": {"favours_the_defect": "most", "chemical_potentials_from_elements_at_0_K_eV": {"Ga": -3.83, "Y": -8.04}, "in_equilibrium_with": ["solid Y₃Ga₅O₁₂ from the Materials Project"]}, "unpaired_electrons": {"+2": 0, "+1": 1, "0": 0, "-2": 0}, "capture_of_a_carrier": {"charge_before": -2, "captures": "hole", "zero_phonon_line_eV": 4.3, "relaxation_energy_eV": 1.5, "mean_phonon_energy_meV": 40, "huang_rhys_factor": 37.4, "classical_barrier_to_nonradiative_capture_eV": 1.31, "emission_peak_if_radiative_eV": 2.8, "emission_width_at_300_K_eV": 0.72}}, "bader_charges": {"method": "Bader's partition of r²SCAN's density in our DFT code, on VASP's structures and spins, in units of e. They are usually much smaller than formal charges.", "by_the_cell's_charge": {"+3": {"guest": 1.91, "atom_that_it_replaces": 2.22, "nearest_neighbours": [{"element": "O", "count": 4, "mean_charge": -1.2, "in_the_perfect_crystal": -1.47}]}, "0": {"guest": 1.95, "atom_that_it_replaces": 2.22, "nearest_neighbours": [{"element": "O", "count": 6, "mean_charge": -1.43, "in_the_perfect_crystal": -1.47}]}, "−2": {"guest": 0.73, "atom_that_it_replaces": 2.22, "nearest_neighbours": [{"element": "O", "count": 6, "mean_charge": -1.44, "in_the_perfect_crystal": -1.47}]}}}, "second_code": {"method": "Our DFT code repeated the stable states in r²SCAN as single points on VASP's structures and spins, with its own PAW files and its own energies of the elements. It then searched each for a lower electronic state, with the spin free and the atoms held. The structures, the band edges, any change in a larger supercell and any hydrogen-like estimate are taken from the first calculation, so those aren't checked. For a localised carrier only the closed shell at its structure was repeated, since its energy is taken from that.", "levels_above_valence_band": {"(+1/0)": {"VASP_eV": 0.91, "dft_eV": 0.92, "difference_as_percent_of_the_gap": 0.2}, "(0/−2)": {"VASP_eV": 4.69, "dft_eV": 4.7, "difference_as_percent_of_the_gap": 0.2}}, "formation_energy_from_the_elements_in_mid_gap": {"VASP_eV": 5.73, "dft_eV": 5.71, "difference_as_percent": -0.3}, "search_by_charge": {"+3": "It found no state more than 0.05 eV lower.", "0": "It found no state more than 0.05 eV lower.", "−2": "It found no state more than 0.05 eV lower."}}, "g0w0": {"method": "Our DFT code ran G₀W₀ from r²SCAN, without spin–orbit coupling, on the host's own cell, with a k-mesh of 2×2×2, and on the defect's closed shells, with the supercell's 80 sites and one k-point. A closed shell's quasiparticle gives the level with the atoms held, and our own code corrects that for the cell's size, taking its charge as a point. VASP's energy of the relaxation that follows is added where an electron leaves, and subtracted where one arrives. A level that takes several electrons at once is the mean of its steps. These levels weren't converged in the cell's size or checked against measurements, and a d or f level can depend strongly on the functional from which G₀W₀ starts.", "host's_gap_eV": 6.19, "levels": {"(0/−2)": {"r²SCAN's_level_as_percent_of_HSE06's_gap": 83, "G₀W₀'s_level_above_its_valence_band_eV": 5.05, "as_percent_of_its_gap": 82, "steps": [{"from_charge": 0, "to_charge": -1, "G₀W₀'s_level_with_the_atoms_held_eV": 6.17, "r²SCAN's_relaxation_energy_eV": 0.57, "change_in_a_larger_supercell_eV": -0.02}, {"from_charge": -2, "to_charge": -1, "G₀W₀'s_level_with_the_atoms_held_eV": 3.03, "r²SCAN's_relaxation_energy_eV": 1.5, "change_in_a_larger_supercell_eV": -0.01}]}}}}, "HSE06": {"method": {"name": "HSE06 supercell at one k-point, with the atoms relaxed from where r²SCAN left them after a search in PBEsol, and also from where the other hybrid did, and corrected for its size, with r²SCAN's changes of energy in a larger supercell of 160 atoms", "program": "Our DFT code, after the semilocal runs in VASP 6.6.1, with our own scripts for the search, the relaxations and the size correction", "known_error": "As it's run here, against 18 measured levels of s and p elements on a site (13 in Si or Ge), this method was 0.08 eV off on average, or 9% of the gap (36% at worst), and mostly too high, where guessing mid-gap is 32% off. That passed our mark. The tests of the method as it's run here weren't blind: the calculation, and our rules for which values count, were refined after results on those cases had been seen, though nothing was fitted to them. It usually binds a localised hole less deeply than the study in r²SCAN does."}, "values": {"host_band_gap_eV": 5.65, "stable_charges": null, "transition_levels": [{"charges": "+3/+2", "above_valence_band_eV": null, "below_conduction_band_eV": null}, {"charges": "+2/0", "above_valence_band_eV": null, "below_conduction_band_eV": null}, {"charges": "0/-2", "above_valence_band_eV": 4.62, "below_conduction_band_eV": 1.03}]}, "second_code": {"method": "For a random sample, VASP repeated this study in HSE06 with its own PAW files, from the same structures of r²SCAN's, which it relaxed. It shares the host's gap, the step from the supercell's k-point to the valence-band top, the permittivity and r²SCAN's changes in a larger supercell. It tried only the spins that r²SCAN had, and made no search for a lower state.", "levels_above_valence_band": {"(0/−2)": {"dft_eV": 4.62, "VASP_eV": 4.6, "difference_as_percent_of_the_gap": -0.4}}, "differences": "The charges that come out stable in the supercell, before any doubt of them, are +4, +3, +2, 0, −2 in our DFT code, but +3, +2, 0, −2 in VASP.", "formation_energy_from_the_elements_in_mid_gap": {"dft_eV": 5.75, "VASP_eV": 5.8, "difference_as_percent": 0.7}}}, "DD-RSH-CAM": {"method": {"name": "DD-RSH-CAM supercell at one k-point, with the atoms relaxed from where r²SCAN left them after a search in PBEsol, and also from where the other hybrid did, and corrected for its size, with r²SCAN's changes of energy in a larger supercell of 160 atoms", "program": "Our DFT code, after the semilocal runs in VASP 6.6.1, with our own scripts for the search, the relaxations and the size correction", "known_error": "As it's run here, against 16 measured levels of s and p elements on a site (13 in Si or Ge), this method was 0.10 eV off on average, or 10% of the gap (42% at worst), and mostly too high, where guessing mid-gap is 31% off. That passed our mark. It gave no value for 2 more. The tests of the method as it's run here weren't blind: the calculation, and our rules for which values count, were refined after results on those cases had been seen, though nothing was fitted to them. Localised holes have come out over 1 eV too deep, which for Li in MgO is over 150% of the measured depth."}, "values": {"host_band_gap_eV": 7.08, "stable_charges": null, "transition_levels": [{"charges": "+3/+2", "above_valence_band_eV": null, "below_conduction_band_eV": null}, {"charges": "+2/0", "above_valence_band_eV": null, "below_conduction_band_eV": null}, {"charges": "0/-2", "above_valence_band_eV": 5.74, "below_conduction_band_eV": 1.34}]}, "second_code": {"method": "For a random sample, VASP repeated this study in DD-RSH-CAM with its own PAW files, from the same structures of r²SCAN's, which it relaxed. It shares the host's gap, the step from the supercell's k-point to the valence-band top, the permittivity and r²SCAN's changes in a larger supercell. It tried only the spins that r²SCAN had, and made no search for a lower state.", "levels_above_valence_band": {"(0/−2)": {"dft_eV": 5.75, "VASP_eV": 5.66, "difference_as_percent_of_the_gap": -1.2}}, "differences": "The charges that come out stable in the supercell, before any doubt of them, are +4, +3, +2, 0, −2 in our DFT code, but +3, +2, 0, −2 in VASP."}}}, "agreement": "This defect has no settled list of stable charges in r²SCAN, HSE06 or DD-RSH-CAM, so the functionals aren't compared on those, or on whether it has donor or acceptor levels. The one level that can be compared is (0/−2): r²SCAN, HSE06 and DD-RSH-CAM put it 83%, 82% and 81% of the way up their gaps, and differ by 2% of the gap. Levels that aren't settled in r²SCAN, HSE06 and DD-RSH-CAM are left out of this comparison, and may differ more. These results aren't independent: the hybrids start from r²SCAN's structures and spins, or from each other's, and try no other charge, and r²SCAN takes HSE06's band edges.", "formation_energy_from_the_elements_in_mid_gap": {"about": "The guest comes from its element at 0 K, and any atom that it replaces returns to its own, so no compound limits their chemical potentials. The Fermi level is in the middle of HSE06's gap, and each method has its own lowest charge there. The elements have r²SCAN's structures and magnetic orders in each method, but for weak moments and moves worth under 0.05 eV, and any change that r²SCAN found in a larger supercell is added in each. Unless it's noted otherwise, the r²SCAN and rev-vdW-DF2 values are VASP's, shifted by our DFT code's difference from it on single points in r²SCAN. The HSE06 value comes from the same code and supercells as its levels, with no dispersion forces. The rev-vdW-DF2 value comes from single points in VASP on r²SCAN's structures and spins, at each charge within 0.5 eV of the lowest in r²SCAN. HSE06's and rev-vdW-DF2's formation energies haven't been checked against measurements. HSE06's value rests on elemental Y, and a hybrid is poorly suited to a metal with partly filled d bands.", "r²SCAN": {"program": "VASP, shifted towards our DFT code", "charge": 0, "energy_eV": 5.71}, "HSE06": {"program": "our DFT code", "charge": 0, "energy_eV": 5.75, "by_charge_with_fermi_level_at_valence_band_top_eV": {"0": 5.75, "−2": 15.0}}, "rev-vdW-DF2": {"program": "VASP, shifted towards our DFT code", "charge": 0, "energy_eV": 5.55}, "agreement": {"on_the_sign": "they agree", "spread_eV": 0.2, "spread_as_percent_of_the_mean_size": 4}}, "explaining_quantities": {"about": "These are for the first supercell, and the charges that came out stable, except those whose energy is only an estimate. Each functional relaxes from the last one's structure, and stops once it's predicted to gain under 8 meV more (16 in r²SCAN, after its first step), so distances may be a few hundredths of an Å off its own minimum, or still the last one's. One k-point can split bonds that should be equal, by as much as 6% for a soft centre in a narrow gap, and so a splitting of that size doesn't show a real distortion. A guest's move off its site may be false too. Orbitals are Kohn–Sham ones at the supercell's one k-point, which misses the band edges, and count from that functional's own valence-band top with no correction for the cell's charge, so they aren't transition levels. The nearest atoms needn't all be bonded.", "host_band_edges_on_r²SCAN's_structure_with_the_mean_potentials_aligned": {"r²SCAN": {"valence_band_top_eV": 0.0, "conduction_band_bottom_eV": 4.67}, "HSE06": {"valence_band_top_eV": -0.74, "conduction_band_bottom_eV": 4.92}}, "host_static_permittivity_in_r²SCAN_principal_values": [12.8, 12.8, 12.8], "r²SCAN": {"moments_and_shares": "within VASP's atomic spheres", "nearest_atoms_of_the_replaced_atom_Å": {"O": [2.28, 2.28, 2.28, 2.28, 2.28, 2.28]}, "by_charge": {"+3": {"is_settled": false, "nearest_atoms_Å": {"O": [1.86, 1.87, 1.92, 1.97, 2.57, 2.59]}, "guest_off_its_site_Å": 0.52, "largest_move_of_a_host_atom_Å": 2.26, "the_cell's_moment_μB": 1, "moment_on_the_guest_μB": -0.01, "highest_filled_orbital": {"eV": -0.11, "percent_on_the_guest": 0}, "lowest_empty_orbital": {"eV": 0.55, "percent_on_the_guest": 0}}, "+1": {"is_settled": false, "nearest_atoms_Å": {"O": [2.0, 2.0, 2.04, 2.11, 2.13, 2.15]}, "guest_off_its_site_Å": 0.16, "largest_move_of_a_host_atom_Å": 0.39, "percent_of_the_trapped_carrier_on_the_guest": 1}, "0": {"is_settled": false, "nearest_atoms_Å": {"O": [2.1, 2.1, 2.1, 2.1, 2.11, 2.12]}, "guest_off_its_site_Å": 0.01, "largest_move_of_a_host_atom_Å": 0.2, "the_cell's_moment_μB": 0, "highest_filled_orbital": {"eV": 0.01, "percent_on_the_guest": 0}, "lowest_empty_orbital": {"eV": 4.54, "percent_on_the_guest": 18}}, "-2": {"is_settled": false, "no_atom_moved_in_this_functional": true, "nearest_atoms_Å": {"O": [2.53, 2.53, 2.53, 2.55, 2.55, 2.56]}, "guest_off_its_site_Å": 0.02, "largest_move_of_a_host_atom_Å": 0.28, "the_cell's_moment_μB": 0, "highest_filled_orbital": {"eV": 2.36, "percent_on_the_guest": 44}, "lowest_empty_orbital": {"eV": 5.13, "percent_on_the_guest": 5}}}}, "HSE06": {"moments_and_shares": "Hirshfeld's and Voronoi's, in our DFT code", "nearest_atoms_of_the_replaced_atom_Å": {"O": [2.28, 2.28, 2.28, 2.28, 2.28, 2.28]}, "by_charge": {"+4": {"is_settled": false, "nearest_atoms_Å": {"O": [1.83, 1.84, 1.84, 2.01, 2.61, 2.64]}, "guest_off_its_site_Å": 0.84, "largest_move_of_a_host_atom_Å": 2.31, "the_cell's_moment_μB": 0, "highest_filled_orbital": {"eV": -0.14, "percent_on_the_guest": 0}, "lowest_empty_orbital": {"eV": 4.72, "percent_on_the_guest": 2}}, "+3": {"is_settled": false, "nearest_atoms_Å": {"O": [1.86, 1.86, 1.89, 1.93, 2.55, 2.81]}, "guest_off_its_site_Å": 0.55, "largest_move_of_a_host_atom_Å": 2.25, "the_cell's_moment_μB": 1, "moment_on_the_guest_μB": 0.0, "highest_filled_orbital": {"eV": 0.06, "percent_on_the_guest": 1}, "lowest_empty_orbital": {"eV": 1.99, "percent_on_the_guest": 0}}, "+2": {"is_settled": false, "nearest_atoms_Å": {"O": [1.86, 1.86, 1.91, 1.96, 2.58, 2.67]}, "guest_off_its_site_Å": 0.43, "largest_move_of_a_host_atom_Å": 2.23, "the_cell's_moment_μB": 0, "highest_filled_orbital": {"eV": 0.31, "percent_on_the_guest": 0}, "lowest_empty_orbital": {"eV": 4.91, "percent_on_the_guest": 2}}, "0": {"is_settled": false, "nearest_atoms_Å": {"O": [2.1, 2.1, 2.1, 2.1, 2.11, 2.12]}, "guest_off_its_site_Å": 0.01, "largest_move_of_a_host_atom_Å": 0.2, "the_cell's_moment_μB": 0, "highest_filled_orbital": {"eV": 0.0, "percent_on_the_guest": 0}, "lowest_empty_orbital": {"eV": 5.59, "percent_on_the_guest": 9}}, "-2": {"is_settled": false, "nearest_atoms_Å": {"O": [2.54, 2.55, 2.55, 2.57, 2.57, 2.57]}, "guest_off_its_site_Å": 0.01, "largest_move_of_a_host_atom_Å": 0.3, "the_cell's_moment_μB": 0, "highest_filled_orbital": {"eV": 2.61, "percent_on_the_guest": 42}, "lowest_empty_orbital": {"eV": 6.12, "percent_on_the_guest": 8}}}}, "DD-RSH-CAM": {"moments_and_shares": "Hirshfeld's and Voronoi's, in our DFT code", "nearest_atoms_of_the_replaced_atom_Å": {"O": [2.28, 2.28, 2.28, 2.28, 2.28, 2.28]}, "by_charge": {"+4": {"is_settled": false, "nearest_atoms_Å": {"O": [1.83, 1.83, 1.83, 1.99, 2.58, 2.62]}, "guest_off_its_site_Å": 0.8, "largest_move_of_a_host_atom_Å": 2.35, "the_cell's_moment_μB": 0, "highest_filled_orbital": {"eV": -0.16, "percent_on_the_guest": 0}, "lowest_empty_orbital": {"eV": 6.35, "percent_on_the_guest": 2}}, "+3": {"is_settled": false, "nearest_atoms_Å": {"O": [1.86, 1.86, 1.88, 1.9, 2.54, 2.86]}, "guest_off_its_site_Å": 0.53, "largest_move_of_a_host_atom_Å": 2.28, "the_cell's_moment_μB": 1, "moment_on_the_guest_μB": 0.0, "highest_filled_orbital": {"eV": -0.02, "percent_on_the_guest": 1}, "lowest_empty_orbital": {"eV": 4.49, "percent_on_the_guest": 1}}, "+2": {"is_settled": false, "nearest_atoms_Å": {"O": [1.86, 1.86, 1.9, 1.93, 2.57, 2.75]}, "guest_off_its_site_Å": 0.45, "largest_move_of_a_host_atom_Å": 2.31, "the_cell's_moment_μB": 0, "highest_filled_orbital": {"eV": 0.27, "percent_on_the_guest": 0}, "lowest_empty_orbital": {"eV": 6.43, "percent_on_the_guest": 2}}, "0": {"is_settled": false, "nearest_atoms_Å": {"O": [2.1, 2.1, 2.1, 2.1, 2.1, 2.11]}, "guest_off_its_site_Å": 0.01, "largest_move_of_a_host_atom_Å": 0.2, "the_cell's_moment_μB": 0, "highest_filled_orbital": {"eV": 0.0, "percent_on_the_guest": 1}, "lowest_empty_orbital": {"eV": 7.11, "percent_on_the_guest": 7}}, "-2": {"is_settled": false, "nearest_atoms_Å": {"O": [2.55, 2.56, 2.56, 2.58, 2.58, 2.59]}, "guest_off_its_site_Å": 0.02, "largest_move_of_a_host_atom_Å": 0.31, "the_cell's_moment_μB": 0, "highest_filled_orbital": {"eV": 3.04, "percent_on_the_guest": 45}, "lowest_empty_orbital": {"eV": 7.54, "percent_on_the_guest": 11}}}}}, "structure": {"host": {"relaxed_in": "r²SCAN", "relaxed_by": "our DFT code", "cell": {"a": 10.609}, "sites": [["Y", "8a", 0, 0, 0], ["Y", "24d", 0.2826, 0, 0.25], ["O", "48e", 0.0983, 0.1408, 0.6299]], "starting_structure": "a measured one from the Crystallography Open Database"}, "defect_in_r²SCAN": {"supercell_vectors_Å": [[0.0, 0.0, -10.609], [0.0, 10.609, 0.0], [10.609, 0.0, 0.0]], "the_16_nearest_atoms_from_the_guest_by_charge_Å": {"+3, not settled": [["O", 1.06, -1.25, 0.88], ["O", -1.17, 1.1, 0.96], ["O", 1.11, 0.96, -1.23], ["O", -1.15, -0.65, -1.46], ["O", -1.8, -1.68, 0.76], ["O", -1.6, 0.65, -1.92], ["Y", -2.59, -0.28, 2.36], ["Y", -0.25, -2.96, 1.95], ["Y", -2.93, 2.0, -0.3], ["Y", -0.24, 2.37, 2.67], ["Y", -0.21, 2.42, -2.66], ["Y", 2.74, -0.27, 2.33], ["Y", 2.41, 2.7, -0.29], ["Y", 2.11, -0.18, -3.01], ["O", 1.11, 0.71, 3.47], ["Y", 2.56, -2.69, -0.21]], "+1, not settled": [["O", -1.22, 0.77, -1.38], ["O", -0.81, 1.28, 1.31], ["O", 1.35, -0.97, 1.18], ["O", 1.45, 1.22, -0.91], ["O", 0.99, -1.49, -1.16], ["O", -1.33, -1.42, 0.92], ["Y", -2.53, 2.14, 0.02], ["Y", 0.07, 2.5, -2.27], ["Y", -2.17, -0.14, 2.62], ["Y", 2.37, -0.06, -2.58], ["Y", 0.07, -2.75, 2.23], ["Y", 2.8, -2.45, -0.02], ["Y", 0.11, 2.51, 2.98], ["Y", -2.89, -0.15, -2.64], ["Y", 2.72, 2.86, 0.02], ["Y", -2.56, -3.09, -0.02]], "0, not settled": [["O", 0.89, -1.38, -1.31], ["O", 1.38, 1.31, -0.89], ["O", 1.31, -0.89, 1.38], ["O", -0.9, 1.38, 1.31], ["O", -1.32, 0.89, -1.38], ["O", -1.39, -1.32, 0.9], ["Y", 2.24, 0.02, -2.6], ["Y", 2.6, -2.25, -0.02], ["Y", -0.03, 2.6, -2.24], ["Y", 0.02, -2.6, 2.25], ["Y", -2.61, 2.24, 0.02], ["Y", -2.25, -0.03, 2.6], ["Y", 2.63, 2.97, 0.03], ["Y", -0.03, -2.63, -2.97], ["Y", 2.97, 0.02, 2.63], ["Y", 0.02, 2.63, 2.98]], "-2, not settled": [["O", -1.2, 1.65, 1.49], ["O", -1.47, 1.23, -1.65], ["O", 1.66, 1.48, -1.21], ["O", -1.65, -1.49, 1.24], ["O", 1.5, -1.22, 1.67], ["O", 1.25, -1.67, -1.48], ["Y", -2.62, 2.32, -0.02], ["Y", 0.04, 2.64, -2.31], ["Y", -2.3, 0.03, 2.65], ["Y", 2.33, -0.03, -2.63], ["Y", -0.01, -2.64, 2.33], ["Y", 2.65, -2.32, 0.04], ["Y", -2.98, 0.02, -2.64], ["Y", -2.63, -2.99, 0.03], ["Y", 0.04, -2.65, -2.98], ["Y", -0.01, 2.65, 3.0]]}}}, "notes": {"on all the methods": ["Charges from +4 to −2 were calculated, in a supercell of 80 atoms whose images lie 10.6 Å apart. There, at one mean-value k-point, away from Γ, VASP relaxed 127 defect structures with PBEsol, and then, with r²SCAN, the best at each charge that the defect held. A relaxation stops, often at its first step in the second functional, once it is predicted to gain under 4 meV more in the first or 8 meV in the second (16 after its first step), and that gain is counted. One that runs out of steps may have up to 50 meV left. The size correction (after Kumagai and Oba) uses a static permittivity of 12.8. Of the structures in PBEsol, 36 began from random distortions on the reported site, at charges of +3, +2, 0, −1 and −2, and 24 of these came to no usable end. Where PBEsol left other forms near the best there, the lowest few were relaxed in r²SCAN too. Last, four in PBEsol began from the best structure of a nearby charge. That stage, with its finds carried to nearby charges, lowered the first supercell's own state by 0.09 eV at −1. Each of two sites of Y had its own search through the charges. The numbers here are for the site Y1, on which the defect costs least in r²SCAN, to within 0.1 eV, in mid-gap.", "The levels on the other site are only for information, and are from r²SCAN's energies in the first supercell, counted from HSE06's valence-band top. On Y2 it costs 0.01 eV more in mid-gap, and has (+3/+2) at 0.15 eV; (+2/+1) unsettled at 0.47 eV; (+1/0) at 1.17 eV; (0/−2) at 4.77 eV; (−2/−3) at 5.51 eV.", "An electron that might trap itself beside it wasn't sought.", "Only the nearest neighbours are listed, so longer bonds may be left out.", "An element's sites are numbered in the order in which the structure lists them.", "Every value leaves out spin–orbit coupling, which in r²SCAN hardly changes the host's gap.", "The host was relaxed with its symmetry kept. On a coarser k-mesh that both codes took, VASP's gap with the supercell's PAW files differs from our DFT code's in HSE06 by −0.007 eV (−0.1%), and in DD-RSH-CAM by −0.018 eV (−0.3%).", "DD-RSH-CAM's share of exact exchange comes from the electronic permittivity in r²SCAN, and wasn't made self-consistent. Fitted to the screening in the random-phase approximation on r²SCAN's bands, its inverse range is 1.37 Å⁻¹.", "The search can still miss a lower structure. In 91 settled defects of a random sample, twelve further random starting structures at each charge that they held lowered the least energy at some Fermi level by over 0.1 eV in 11, in r²SCAN's first supercell. The median of those falls was 0.4 eV (17% of the gap), and the largest 1.9 eV. Counting unstable charges too, 27 of 424 states fell by over 0.1 eV. This record's values include no such further random structures.", "At a charge of −1, the stage with random starts replaced the search's earlier state, for a gain of under 0.5 eV. That earlier state didn't go on to any larger supercell or hybrid, where it could be the lower. ", "To scale any error here, 0.1 eV is 1.8% of this crystal's gap in HSE06. The tests and other runs of ours that the methods' notes cite mostly used earlier builds of the programs."], "on r²SCAN": ["Aligned by the mean electrostatic potential, HSE06's valence-band top lies 0.74 eV below r²SCAN's, and its conduction-band bottom 0.24 eV above r²SCAN's, whose gap is 4.67 eV with the supercell's settings. Unless it is said below, a deep level stays put while those edges move, so its depth changes by that edge's shift.", "With r²SCAN, VASP also relaxed the states that are stable or nearly so in a larger supercell, of 160 atoms whose images lie 15.0 Å apart, and corrected them likewise. That changed their energies by +0.07 eV at +3, +0.02 eV at +2, −0.03 eV at +1 with the hole trapped, 0.00 eV at 0, −0.01 eV at −1 and −0.02 eV at −2. The results include those changes, while the structures and the relaxation that follows a capture are the first cell's. Any other charge takes the change of the nearest one that was repeated without a trapped carrier. Counting from the valence-band top, the first cell alone gave (+3/+1) unsettled at 0.37 eV; (+1/0) at 0.88 eV; (0/−2) at 4.70 eV.", "At the level (+1/0) the hole is localised on a pair of O that were 2.77 Å apart. Its energy is taken from the orbital that it empties, in the distorted cell with that orbital filled, since r²SCAN would spread it out, and moves with the valence-band top from r²SCAN to HSE06. The level (0/−2) takes more than one electron at once (negative U), and there the charge −1 lies 0.39 eV higher.", "At a charge of 0, it has 6 O at 2.10 Å, where Y had 6 O at 2.28 Å. At a charge of −2, it has 6 O at 2.53 to 2.56 Å, where Y had 6 O at 2.28 Å. At a charge of +3, with one unpaired electron and 71% of the atoms' spin on two O, it has 4 O at 1.86 to 1.97 Å, where Y had 6 O at 2.28 Å (of which 2 O are now 2.58 Å away), and lies 0.5 Å off the site, and one O atom has moved 2.3 Å off its site, and two O have formed a bond of 1.46 Å. At a charge of +1 the defect has the localised hole. It is shared by two O, which close from 2.77 to 2.42 Å and hold 40% and 39% of its orbital.", "At a charge of −2 the defect can capture a hole from the valence-band top, which frees 4.30 eV. The atoms then move, by 3.5 amu^½ Å in mass-weighted distance, and give 1.50 eV to phonons, so the emission peaks at 2.80 eV. Of that relaxation, 0.34 eV is the correction for the cell's size, mostly for the ions' polarisation beyond it. The motion and its forces are only those within the cell. By the forces that set off that motion, the phonons' mean energy is 40 meV, and so the Huang–Rhys factor is 37. That makes the band 0.58 eV wide at half its height in the cold, and 0.72 eV at 300 K. The two states' parabolas cross 1.3 eV up, which is the classical barrier to capture without light. Any error in HSE06's gap passes into these energies. This capture is at the level (−1/−2), 4.30 eV above the valence-band top and 1.35 eV below the conduction-band bottom. That isn't among the levels above, since the state at a charge of −1 misses being stable by 0.39 eV where it comes nearest. In that state, with one unpaired electron and 52% of the atoms' spin on one Ga, it has 3 O at 2.09 Å, where Y had 6 O at 2.28 Å (of which 3 O are now 2.58 to 2.63 Å away). Stiff modes rule the phonons' mean energy, so the Huang–Rhys factor is a lower bound. The hole is taken from its band's edge, though by this method it first traps itself in this crystal, by 0.51 eV, which would lower the zero-phonon line by as much. In our tests of an earlier version of this method in GaN, emission peaks were 0.15 to 0.9 eV too low, or 4 to 26% of its gap.", "The closed shell at a charge of +2 came out unstable beside a stable open one, from whose structure it may not have been started. So a lower form or spin of it may have been missed, and its energy and levels aren't settled. At a charge of +3, some of the holes are in a bond between the host's own O atoms. In r²SCAN the lowest such bond that we found in the perfect crystal, calculated likewise, has its own level (+2/0) 0.32 eV above the valence-band top. The defect's state in r²SCAN lies about as low as it would with such holes in such bonds far away, so they are taken as the host's, and that method counts no charge from +3 up. By this method a hole also traps itself in the perfect crystal, by 0.51 eV, so no more than the rest of its depth binds it to the defect. Whether a charge more positive than +2 is stable isn't known, since that turns on an energy that this method can't give.", "These numbers aren't settled, and are only for information. The charges that came out stable are +3, +1, 0 and −2. With the Fermi level at the valence-band top, the formation energy came out at −0.05 eV at a charge of +3 and 0.46 eV at +2. Counted from the valence-band top, the runs put the level (+3/+1) at 0.32 eV.", "O₂ is taken as no richer than at 1000 K and 1 bar, and all else is at 0 K. With the Fermi level less than 0.22 eV below the conduction-band bottom its energy is below zero, so it would form until it had pushed the Fermi level back.", "Its structure at a charge of +2 isn't described here, and may differ by bonds that are broken or made. HSE06 often makes so wide a gap too narrow, by a few tenths of an eV or, in the widest, by over 2 eV, so levels may lie further from one edge or both than is given, and one just inside the true gap may be missed. The edges' error also passes into the formation energies of charged states, and of those with a shallow or localised carrier.", "The chemical potentials rest on energies at 0 K in r²SCAN, by our DFT code, of the elements, the host and any competing phases, each relaxed within its symmetry and searched for lower magnetic states in small cells. Those phases were picked from lists of known and predicted crystals by earlier calculations and learned potentials' estimates, so one may have been missed. Unmeasured cells that seem to be only the host with a little of the guest weren't counted.", "The formation energy depends only on the difference between the two chemical potentials, and other pairs may give the same.", "Between the charges +3 and 0 this Ga's Bader charge changes by only 0.04 e, so the carriers that make that difference probably lie mostly on the host's atoms."], "on HSE06": ["Our DFT code then relaxed the perfect cell and eight of the defect's structures in HSE06, on the same lattice. The perfect cell's atoms hardly moved. The valence-band top and the gap of 5.65 eV are HSE06's by our DFT code for the crystal's own cell, whose atoms were relaxed likewise, but on a k-mesh and with its symmetry kept. That hardly changed the gap.", "The study in r²SCAN has these doubts. The closed shell at a charge of +2 came out unstable beside a stable open one, from whose structure it may not have been started. So a lower form or spin of it may have been missed, and its energy and levels aren't settled. At a charge of +3, some of the holes are in a bond between the host's own O atoms. In r²SCAN the lowest such bond that we found in the perfect crystal, calculated likewise, has its own level (+2/0) 0.32 eV above the valence-band top. The defect's state in r²SCAN lies about as low as it would with such holes in such bonds far away, so they are taken as the host's, and that method counts no charge from +3 up. By this method a hole also traps itself in the perfect crystal, by 0.51 eV, so no more than the rest of its depth binds it to the defect. Whether a charge more positive than +2 is stable isn't known, since that turns on an energy that this method can't give. The hybrid started only from its structures and what those became in the other hybrid, so a level beside a charge of +2 isn't settled here either.", "At a charge of +4, some of the holes are in a bond between the host's own O atoms. In HSE06 the lowest such bond that we found in the perfect crystal, calculated likewise, has its own level (+2/0) 0.46 eV above the valence-band top. The defect's state in HSE06 lies 0.52 eV higher than it would with such holes in such bonds far away (by that bond's energy in the first supercell), so they are taken as the host's, and that method counts no charge from +4 up. Whether a charge more positive than +3 is stable isn't known.", "At each structure's end our DFT code searched for a lower electronic state, with the net spin free. The atoms were held in that search, so it can miss a state that is lower only once they have moved. For the states that count it found none more than 0.03 eV lower.", "At a charge of +3 the defect was also relaxed from the structure and spin that it has in DD-RSH-CAM, which gave the state that counts, whose gain on relaxing is from there.", "With r²SCAN, VASP also relaxed the states that are stable or nearly so in a larger supercell, of 160 atoms whose images lie 15.0 Å apart, and corrected them likewise. That changed their energies by +0.07 eV at +3, +0.02 eV at +2, −0.03 eV at +1, 0.00 eV at 0, −0.01 eV at −1 and −0.02 eV at −2. HSE06 wasn't run in that cell, and its energies at those charges are given the same changes. Any other charge takes the change of the nearest one that was repeated without a trapped carrier. Where its own hole is spread and not trapped, that state takes the change of the one without it.", "As the Fermi level rises through the gap, the defect's charge seems to go from +4 to +3, then +2, then 0, then −2. (+4/+3) isn't settled, and came out 0.10 eV above the valence-band top and 5.55 eV below the conduction-band bottom. (+3/+2) isn't settled, and came out 0.36 eV above the valence-band top and 5.29 eV below the conduction-band bottom. (+2/0) isn't settled, and came out 0.75 eV above the valence-band top and 4.91 eV below the conduction-band bottom. It takes more than one electron at once (negative U), and there the charge +1 lies 0.15 eV higher. (0/−2) lies 4.62 eV above the valence-band top and 1.03 eV below the conduction-band bottom. It takes more than one electron at once (negative U), and there the charge −1 lies 0.36 eV higher.", "Counting from the valence-band top, the study from r²SCAN's energies, in the same gap, has (+3/+1) unsettled at 0.32 eV; (+1/0) at 0.91 eV; (0/−2) at 4.69 eV. That study's energy at a charge of +1 isn't plain r²SCAN's, whose self-interaction tends to spread a carrier. The trapped hole's energy is taken from its orbital, as calculated in the same structure without that carrier. Not all of that study's levels are settled.", "At a charge of 0, it has 6 O at 2.11 Å, where Y had 6 O at 2.28 Å. At a charge of +2, it has 4 O at 1.86 to 1.96 Å, where Y had 6 O at 2.28 Å (of which 2 O are now 2.58 to 2.67 Å away), and lies 0.4 Å off the site, and one O atom has moved 2.2 Å off its site, and two O have formed a bond of 1.45 Å. At a charge of −2, it has 6 O at 2.54 to 2.57 Å, where Y had 6 O at 2.28 Å. At a charge of +3, with one unpaired electron and 75% of the atoms' spin on one O, it has 4 O at 1.86 to 1.93 Å, where Y had 6 O at 2.28 Å (of which 2 O are now 2.55 to 2.81 Å away), and lies 0.5 Å off the site, and one O atom has moved 2.2 Å off its site, and two O have formed a bond of 1.45 Å. At a charge of +4, it has 4 O at 1.83 to 2.01 Å, where Y had 6 O at 2.28 Å (of which 2 O are now 2.61 to 2.64 Å away), and lies 0.8 Å off the site, and one O atom has moved 2.3 Å off its site, and two O have formed a bond of 1.41 Å.", "The defect's own relaxation in HSE06 gained 1.71 eV at +4, 0.04 eV at +3, 0.08 eV at +2, 0.02 eV at +1, 0.00 eV at 0, 0.07 eV at −1 and 0.01 eV at −2. With self-interaction taken out, the study in r²SCAN traps a hole 0.91 eV from the valence-band top, at a charge of +1. Methods can differ by half an eV or more on such a carrier, even on one structure.", "The following capture's numbers are only for information, and aren't settled, since one of its two states isn't counted as stable. At a charge of −2 the defect can capture a hole from the valence-band top, which frees 4.27 eV. The atoms then move, by 4.5 amu^½ Å in mass-weighted distance, and give 1.69 eV to phonons, so the emission peaks at 2.57 eV. Of that relaxation, 0.33 eV is the correction for the cell's size, mostly for the ions' polarisation beyond it. The motion and its forces are only those within the cell. By the forces that set off that motion, the phonons' mean energy is 41 meV, and so the Huang–Rhys factor is 42. That makes the band 0.62 eV wide at half its height in the cold, and 0.76 eV at 300 K. The two states' parabolas cross 0.98 eV up, which is the classical barrier to capture without light. Any error in HSE06's gap passes into these energies. This capture is at the level (−1/−2), 4.27 eV above the valence-band top and 1.39 eV below the conduction-band bottom. That isn't among the levels above, since the state at a charge of −1 misses being stable by 0.36 eV where it comes nearest. In that state, with one unpaired electron and 48% of the atoms' spin on one Ga, it has 3 O at 2.01 Å, where Y had 6 O at 2.28 Å (of which 3 O are now 2.81 to 2.87 Å away), and lies 0.4 Å off the site.", "That near the valence-band top, and at so high a charge, (+4/+3) may not lie in the gap at all, given the error of the correction for the cell's size.", "HSE06 often makes so wide a gap too narrow, by a few tenths of an eV or, in the widest, by over 2 eV, so levels may lie further from one edge or both than is given, and one just inside the true gap may be missed.", "The search can miss holes that are trapped on separate anions, and the hybrid was given a further start for them only where its notes say so, on one choice of atoms. So a state with several holes may lie lower than any here, by some tenths of an eV or more, which would move or add levels on the valence band's side.", "At a charge of +3 or +2, some of the holes are in a bond between the host's own O atoms. In HSE06 the lowest such bond that we found in the perfect crystal, calculated likewise, has its own level (+2/0) 0.46 eV above the valence-band top.", "This Ga has no valence electron left to give once the defect's charge is 0, so at +2 and +4 the further holes are on the host's atoms."], "on DD-RSH-CAM": ["Our DFT code then relaxed the perfect cell and eight of the defect's structures in DD-RSH-CAM, on the same lattice. The perfect cell's atoms moved by up to 0.01 Å, which gained 0.03 eV, and the defect's structures were given the same moves beforehand. The valence-band top and the gap of 7.08 eV are DD-RSH-CAM's by our DFT code for the crystal's own cell, whose atoms were relaxed likewise, but on a k-mesh and with its symmetry kept. That hardly changed the gap. DD-RSH-CAM's share of exact exchange falls from 100% at short range to 27% at long range, which is the inverse of the crystal's electronic permittivity, and is half way between at 0.3 Å.", "The study in r²SCAN has these doubts. The closed shell at a charge of +2 came out unstable beside a stable open one, from whose structure it may not have been started. So a lower form or spin of it may have been missed, and its energy and levels aren't settled. At a charge of +3, some of the holes are in a bond between the host's own O atoms. In r²SCAN the lowest such bond that we found in the perfect crystal, calculated likewise, has its own level (+2/0) 0.32 eV above the valence-band top. The defect's state in r²SCAN lies about as low as it would with such holes in such bonds far away, so they are taken as the host's, and that method counts no charge from +3 up. By this method a hole also traps itself in the perfect crystal, by 0.51 eV, so no more than the rest of its depth binds it to the defect. Whether a charge more positive than +2 is stable isn't known, since that turns on an energy that this method can't give. The hybrid started only from its structures and what those became in the other hybrid, so a level beside a charge of +2 isn't settled here either.", "At a charge of +4, some of the holes are in a bond between the host's own O atoms. In DD-RSH-CAM the lowest such bond that we found in the perfect crystal, calculated likewise, has its own level (+2/0) 1.54 eV above the valence-band top. The defect's state in DD-RSH-CAM lies 0.57 eV higher than it would with such holes in such bonds far away (by that bond's energy in the first supercell), so they are taken as the host's, and that method counts no charge from +4 up. Whether a charge more positive than +3 is stable isn't known.", "At each structure's end our DFT code searched for a lower electronic state, with the net spin free. The atoms were held in that search, so it can miss a state that is lower only once they have moved. For the states that count it found none more than 0.03 eV lower.", "At a charge of +3 the defect was also relaxed from the structure and spin that it has in HSE06, which gave no clearly lower state that it holds tightly.", "With r²SCAN, VASP also relaxed the states that are stable or nearly so in a larger supercell, of 160 atoms whose images lie 15.0 Å apart, and corrected them likewise. That changed their energies by +0.07 eV at +3, +0.02 eV at +2, −0.03 eV at +1, 0.00 eV at 0, −0.01 eV at −1 and −0.02 eV at −2. DD-RSH-CAM wasn't run in that cell, and its energies at those charges are given the same changes. Any other charge takes the change of the nearest one that was repeated without a trapped carrier. Where its own hole is spread and not trapped, that state takes the change of the one without it.", "As the Fermi level rises through the gap, the defect's charge seems to go from +4 to +3, then +2, then 0, then −2. (+4/+3) isn't settled, and came out 0.94 eV above the valence-band top and 6.14 eV below the conduction-band bottom. (+3/+2) isn't settled, and came out 1.64 eV above the valence-band top and 5.44 eV below the conduction-band bottom. (+2/0) isn't settled, and came out 1.91 eV above the valence-band top and 5.17 eV below the conduction-band bottom. It takes more than one electron at once (negative U), and there the charge +1 lies 0.19 eV higher. (0/−2) lies 5.74 eV above the valence-band top and 1.34 eV below the conduction-band bottom. It takes more than one electron at once (negative U), and there the charge −1 lies 0.24 eV higher.", "Counting from the valence-band top, the study from r²SCAN's energies, in HSE06's gap of 5.7 eV, has (+3/+1) unsettled at 0.32 eV; (+1/0) at 0.91 eV; (0/−2) at 4.69 eV. That puts (+1/0) 4.75 eV and (0/−2) 0.97 eV below HSE06's conduction-band bottom. That study's energy at a charge of +1 isn't plain r²SCAN's, whose self-interaction tends to spread a carrier. The trapped hole's energy is taken from its orbital, as calculated in the same structure without that carrier. Not all of that study's levels are settled.", "At a charge of 0, it has 6 O at 2.10 Å, where Y had 6 O at 2.28 Å. At a charge of +2, it has 4 O at 1.86 to 1.93 Å, where Y had 6 O at 2.28 Å (of which 2 O are now 2.57 to 2.75 Å away), and lies 0.4 Å off the site, and one O atom has moved 2.3 Å off its site, and two O have formed a bond of 1.42 Å. At a charge of −2, it has 6 O at 2.55 to 2.59 Å, where Y had 6 O at 2.28 Å. At a charge of +3, with one unpaired electron and 86% of the atoms' spin on one O, it has 4 O at 1.86 to 1.90 Å, where Y had 6 O at 2.28 Å (of which 2 O are now 2.54 to 2.86 Å away), and lies 0.5 Å off the site, and one O atom has moved 2.3 Å off its site, and two O have formed a bond of 1.44 Å. At a charge of +4, it has 4 O at 1.83 to 1.99 Å, where Y had 6 O at 2.28 Å (of which 2 O are now 2.58 to 2.62 Å away), and lies 0.8 Å off the site, and one O atom has moved 2.4 Å off its site, and two O have formed a bond of 1.40 Å.", "The defect's own relaxation in DD-RSH-CAM gained 3.05 eV at +4, 0.32 eV at +3, 0.18 eV at +2, 0.04 eV at +1, 0.01 eV at 0, 0.20 eV at −1 and 0.02 eV at −2. With self-interaction taken out, the study in r²SCAN traps a hole 0.91 eV from the valence-band top, at a charge of +1. Methods can differ by half an eV or more on such a carrier, even on one structure.", "The following capture's numbers are only for information, and aren't settled, since one of its two states isn't counted as stable. At a charge of +2 the defect can capture an electron from the conduction-band bottom, which frees 4.98 eV. The atoms then rearrange, by 10.2 amu^½ Å in mass-weighted distance, and give 3.59 eV to phonons, so the emission peaks at 1.39 eV. Of that relaxation, 0.33 eV is the correction for the cell's size, mostly for the ions' polarisation beyond it. The motion and its forces are only those within the cell. An atom moves by 1.5 Å or more, even to the nearest copy of the final structure. Any error in DD-RSH-CAM's gap passes into these energies. So this capture's relaxation may include a step from one well to another, which one pair of parabolas doesn't describe, and no phonon energy, Huang–Rhys factor, barrier or width is given. This capture is at the level (+2/+1), 2.10 eV above the valence-band top and 4.98 eV below the conduction-band bottom. That isn't among the levels above, since the state at a charge of +1 misses being stable by 0.19 eV where it comes nearest. In that state, with one unpaired electron and 91% of the atoms' spin on two O, it has 6 O at 1.98 to 2.15 Å, where Y had 6 O at 2.28 Å.", "In our tests on oxides of Zn, Cd or main-group metals, DD-RSH-CAM's gap was usually wider than the measured one, in nine of them by 0.7 eV on average. So this gap may be too wide, and levels may lie nearer one edge or both than is given.", "The search can miss holes that are trapped on separate anions, and the hybrid was given a further start for them only where its notes say so, on one choice of atoms. So a state with several holes may lie lower than any here, by some tenths of an eV or more, which would move or add levels on the valence band's side.", "At a charge of +3 or +2, some of the holes are in a bond between the host's own O atoms. In DD-RSH-CAM the lowest such bond that we found in the perfect crystal, calculated likewise, has its own level (+2/0) 1.54 eV above the valence-band top.", "This Ga has no valence electron left to give once the defect's charge is 0, so at +2 and +4 the further holes are on the host's atoms."]}, "run_times": ["HSE06 single point, with a search for lower states, in our DFT code, 2 runs (80 atoms): 388 to 520 s each on 8 vCPUs (AMD EPYC).", "HSE06 relaxation, with a search for lower states, in our DFT code, 10 runs (80 atoms): 232 to 3,495 s each on 8 vCPUs (AMD EPYC, Intel Xeon).", "HSE06 band edges of the host in our DFT code (40 atoms): 54 s on 16 vCPUs (AMD EPYC).", "HSE06 relaxation of the host's own cell in our DFT code (40 atoms): 318 s on 8 vCPUs (Intel Xeon).", "HSE06 band edges of the host in our DFT code (40 atoms): 151 s on 8 vCPUs (Intel Xeon).", "DD-RSH-CAM single point, with a search for lower states, in our DFT code, 2 runs (80 atoms): 528 to 2,684 s each on 8 vCPUs (AMD EPYC, Intel Xeon).", "DD-RSH-CAM relaxation, with a search for lower states, in our DFT code, 10 runs (80 atoms): 414 to 5,487 s each on 8 vCPUs (AMD EPYC, Intel Xeon).", "DD-RSH-CAM band edges of the host in our DFT code (40 atoms): 93 s on 16 vCPUs (AMD EPYC).", "DD-RSH-CAM relaxation of the host's own cell in our DFT code (40 atoms): 278 s on 8 vCPUs (AMD EPYC).", "DD-RSH-CAM band edges of the host in our DFT code (40 atoms): 675 s on 8 vCPUs (Intel Xeon).", "HSE06 single point of a reference in our DFT code, 2 runs (2 to 4 atoms): 32 to 37 s each on 8 vCPUs (AMD EPYC).", "r²SCAN single point, with a search for lower states, in our DFT code, 5 runs (80 atoms): 51 to 281 s each on 8 vCPUs (AMD EPYC, Intel Xeon).", "r²SCAN single point of a reference in our DFT code, 2 runs (2 to 4 atoms): 4 to 11 s each on 8 vCPUs (AMD EPYC, Intel Xeon).", "G₀W₀ of the host in our DFT code (40 atoms): 73 s on 16 vCPUs (Intel Xeon).", "G₀W₀ of a doped supercell in our DFT code, 2 runs (80 atoms): 87 to 97 s each on 16 vCPUs (Intel Xeon)."]}